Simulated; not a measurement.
{"formula": "Hf5MoN6", "space_group": "C2/m", "property": "plasma frequency and Fermi velocity", "method": {"name": "r²SCAN", "program": "The DFT code and BoltzTraP2 26.3.1", "known_error": "In our tests on 28 metals, its plasma frequencies missed the measured ones by 13% in the median and were mostly too high, most of all in the magnets Fe and FeSn, at 1.7 and 2.6 times the measured."}, "notes": ["BoltzTraP2 interpolated the bands from 1241 irreducible k-points. The sums over the Fermi surface are at 300 K, without spin–orbit coupling. The plasma frequency is Drude's, unscreened. All electrons are taken to have one mean free path λ, which isn't calculated. Correlations that make electrons heavier are left out."], "structure": {"cell": {"a": 5.514, "b": 9.551, "c": 5.49, "beta": 109.17}, "sites": [["Hf", "2a", 0, 0, 0], ["Hf", "4g", 0, 0.3427, 0], ["Hf", "4h", 0, 0.1658, 0.5], ["Mo", "2d", 0, 0.5, 0.5], ["N", "4i", 0.2394, 0, 0.747], ["N", "8j", 0.2434, 0.1723, 0.2439]], "relaxed_in": "r²SCAN", "starting_structure": "a calculated one from the Alexandria database"}, "values": {"plasma_frequency_eV": 5.16, "rms_fermi_velocity_1e5_m_per_s": 5.56, "resistivity_times_mean_free_path_1e-16_ohm_m2": 11.1, "lowest_plasma_frequency_eV": 4.07, "highest_plasma_frequency_eV": 6.52, "resistivity_times_mean_free_path_along_best_axis_1e-16_ohm_m2": 7.35, "resistivity_times_mean_free_path_along_worst_axis_1e-16_ohm_m2": 16.1}, "ground_state": {"method": "r²SCAN", "program": "dft", "energy_above_hull_meV_per_atom": 105, "magnetic_order": "none"}, "notes_on_the_results": {"notes": ["The plasma frequency is 6.52 eV at 5° from [10−1], 4.55 at 5° from [101] and 4.07 along b, with a root mean square of 5.16. On their own k-mesh, these sums have 0.37 states per eV and atom at the Fermi level.", "The resistivity times λ is 7.35 × 10⁻¹⁶ Ω m² at 7° from [10−1], 13.8 at 7° from [101] and 16.1 along b, with a harmonic mean of 11.1."]}, "run_times": {"this_property": ["r²SCAN single point with band energies, 5 runs (12 atoms, 288 k-points): from 12 s (bands at 165 k-points) to 34 s (bands at 1,241 k-points) on 16 vCPUs (AMD EPYC), summing to 94 s.", "BoltzTraP2, band interpolation and Boltzmann transport, 3 runs (12 atoms): from 5 s (3 bands, 165 irreducible k-points) to 6 s (4 bands, 1,241 irreducible k-points) on 4 vCPUs (AMD EPYC), summing to 16 s.", "Together these used 26 vCPU-minutes."]}}